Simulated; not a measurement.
{"formula": "Sr2LaMn2O7", "space_group": "I4/mmm", "property": "plasma frequency and Fermi velocity", "method": {"name": "r²SCAN+U (U = 1.7 eV on Mn)", "program": "The DFT code and BoltzTraP2 26.3.1", "known_error": "In our tests on 28 metals, its plasma frequencies missed the measured ones by 13% in the median and were mostly too high, most of all in the magnets Fe and FeSn, at 1.7 and 2.6 times the measured."}, "notes": ["BoltzTraP2 interpolated the bands from 335 irreducible k-points. The sums over the Fermi surface are at 300 K, without spin–orbit coupling. The plasma frequency is Drude's, unscreened. All electrons are taken to have one mean free path λ, which isn't calculated. Correlations that make electrons heavier are left out.", "These figures depend on the U, and this method can leave a real Mott insulator metallic.", "These are the figures of the magnetic order that is given, and can change much with that order.", "The remaining notes are on the crystal's structure and ground state.", "r²SCAN+U can choose the wrong magnetic order, or give one to a crystal that really has none."], "caution": "The crystal's structure or ground state is in some doubt; see the notes after the results.", "structure": {"cell": {"a": 3.874, "c": 20.016}, "sites": [["Sr", "4e", 0, 0, 0.1834], ["La", "2a", 0, 0, 0], ["Mn", "4e", 0, 0, 0.402], ["O", "2b", 0, 0, 0.5], ["O", "4e", 0, 0, 0.3068], ["O", "8g", 0, 0.5, 0.0921]], "relaxed_in": "r²SCAN+U (U = 1.7 eV on Mn)", "starting_structure": "a calculated one from the Alexandria database"}, "values": {"plasma_frequency_eV": 2.78, "rms_fermi_velocity_1e5_m_per_s": 7.43, "resistivity_times_mean_free_path_1e-16_ohm_m2": 49.3, "lowest_plasma_frequency_eV": 0.6, "highest_plasma_frequency_eV": 3.38, "resistivity_times_mean_free_path_along_best_axis_1e-16_ohm_m2": 34.1, "resistivity_times_mean_free_path_along_worst_axis_1e-16_ohm_m2": 475, "spin_polarisation_of_current_percent": 100}, "ground_state": {"method": "r²SCAN+U", "program": "dft", "energy_above_hull_meV_per_atom": 0, "magnetic_order": "ferromagnetic", "kind_of_order_is_decided_in_this_method": false}, "notes_on_the_results": {"notes": ["The plasma frequency is 3.38 eV in the ab plane and 0.60 along c, with a root mean square of 2.78.", "The resistivity times λ is 34.1 × 10⁻¹⁶ Ω m² in the ab plane and 475 along c, with a harmonic mean of 49.3.", "The mean plasma frequency is 2.78 eV for the majority spin and 0.00 eV for the minority spin, which add in squares. In these sums the two spins have 0.07 and 0.00 states per eV and atom. With one relaxation time, the current's spin polarisation is 100%, in favour of the majority spin.", "The remaining notes are on the crystal's structure and ground state.", "The magnetic order is undecided, since the lowest states are too close to rank with confidence.", "The Mn ions lie on a symmetry axis and, by a rough count from the net moment, may have their d level partly filled, and no run started from a Jahn–Teller distortion that alternates from ion to ion. So r²SCAN+U could have missed a gap that needs such a distortion, or an order of the orbitals or charges.", "The crystal comes out as a metal with its U, which suits insulators: a U favours moments, and an order of charges or orbitals that would open a gap can be missed."]}, "run_times": {"this_property": ["r²SCAN+U single point with band energies, 5 runs (12 atoms, 784 k-points, spin-polarised): from 17 s (bands at 65 k-points) to 36 s (bands at 335 k-points) on 16 vCPUs (AMD EPYC), summing to 2.4 min.", "BoltzTraP2, band interpolation and Boltzmann transport, 3 runs (12 atoms, 3 bands): from 3 s (65 irreducible k-points) to 5 s (335 irreducible k-points) on 4 vCPUs (AMD EPYC), summing to 12 s.", "Together these used 39 vCPU-minutes."]}}